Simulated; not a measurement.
{"formula": "C20H10O18Sm2", "space_group": "P-1", "property": "electric field gradients and quadrupole couplings", "method": {"name": "r²SCAN+rVV10", "program": "our DFT code", "known_error": "In our tests on 74 crystals, 83 quadrupole couplings of various elements lay typically 10% from the measured ones, and within 25% four times in five, though small ones can be far off."}, "notes": ["The gradients are for atoms at rest. Vzz is the tensor's principal value of largest size. A coupling is the size of eQVzz/h, for the isotope's tabulated quadrupole moment Q (Stone, IAEA, INDC(NDS)-0833, 2021). A site's number counts its element's sites in the structure's order.", "Our tests had no ²H. Where water or a CH₃, NH₃ or NH₄ group turns, a measured coupling is an average, and can be far smaller.", "Any hyperfine field from the 4f moments of Sm is left out.", "The remaining notes are on the crystal's structure and ground state.", "Sm is calculated as trivalent, with its 4f electrons held in the core, so their moment and levels are left out. Its PAW file is pslibrary's, regenerated with an added f projector that was set by agreement with VASP.", "Sm's empty 4f level may really lie below the conduction band, and narrow the gap.", "The gap in r²SCAN+rVV10 is usually too narrow, unless a real 4f level lies inside it."], "caution": "Some of these results are doubtful; see the notes after them.", "values": {"sites": {"Sm": {"Vzz_1e21_V_per_m2": null}, "H1": {"Vzz_1e21_V_per_m2": 2.5, "asymmetry": 0.16, "isotope": "2H", "quadrupole_coupling_size_MHz": 0.173, "highest_NQR_line_MHz": 0.136}, "H2": {"Vzz_1e21_V_per_m2": 4.3, "asymmetry": 0.11, "isotope": "2H", "quadrupole_coupling_size_MHz": 0.297, "highest_NQR_line_MHz": 0.231}, "H3": {"Vzz_1e21_V_per_m2": 3.9, "asymmetry": 0.14, "isotope": "2H", "quadrupole_coupling_size_MHz": 0.27, "highest_NQR_line_MHz": 0.211}, "H4": {"Vzz_1e21_V_per_m2": 2.87, "asymmetry": 0.07, "isotope": "2H", "quadrupole_coupling_size_MHz": 0.198, "highest_NQR_line_MHz": 0.152}, "H5": {"Vzz_1e21_V_per_m2": 2.82, "asymmetry": 0.07, "isotope": "2H", "quadrupole_coupling_size_MHz": 0.195, "highest_NQR_line_MHz": 0.149}, "C1": {"Vzz_1e21_V_per_m2": 3.69, "asymmetry": 0.8}, "C2": {"Vzz_1e21_V_per_m2": 3.59, "asymmetry": 0.38}, "C3": {"Vzz_1e21_V_per_m2": 2.03, "asymmetry": 0.68}, "C4": {"Vzz_1e21_V_per_m2": 3.03, "asymmetry": 0.06}, "C5": {"Vzz_1e21_V_per_m2": 3.9, "asymmetry": 0.36}, "C6": {"Vzz_1e21_V_per_m2": 3.26, "asymmetry": 0.23}, "C7": {"Vzz_1e21_V_per_m2": 3.71, "asymmetry": 0.21}, "C8": {"Vzz_1e21_V_per_m2": 2.35, "asymmetry": 0.38}, "C9": {"Vzz_1e21_V_per_m2": 2.65, "asymmetry": 0.27}, "C10": {"Vzz_1e21_V_per_m2": 2.91, "asymmetry": 0.23}, "O1": {"Vzz_1e21_V_per_m2": 12.5, "asymmetry": 0.16, "Vzz_axis": "at 47° to the line to its nearest atom, an H", "isotope": "17O", "quadrupole_coupling_size_MHz": 7.76, "highest_NQR_line_MHz": 2.31}, "O2": {"Vzz_1e21_V_per_m2": -14.0, "asymmetry": 0.34, "Vzz_axis": "at 87° to its shortest bond (to C)", "isotope": "17O", "quadrupole_coupling_size_MHz": 8.69, "highest_NQR_line_MHz": 2.55}, "O3": {"Vzz_1e21_V_per_m2": -10.7, "asymmetry": 0.97, "isotope": "17O", "quadrupole_coupling_size_MHz": 6.62, "highest_NQR_line_MHz": 1.76}, "O4": {"Vzz_1e21_V_per_m2": -10.4, "asymmetry": 0.97, "Vzz_axis": "at 89° to its shortest bond (to C)", "isotope": "17O", "quadrupole_coupling_size_MHz": 6.43, "highest_NQR_line_MHz": 1.71}, "O5": {"Vzz_1e21_V_per_m2": -15.1, "asymmetry": 0.74, "Vzz_axis": "at 88° to the line to its nearest atom, an H", "isotope": "17O", "quadrupole_coupling_size_MHz": 9.36, "highest_NQR_line_MHz": 2.58}, "O6": {"Vzz_1e21_V_per_m2": -12.7, "asymmetry": 0.63, "Vzz_axis": "at 87° to its shortest bond (to C)", "isotope": "17O", "quadrupole_coupling_size_MHz": 7.86, "highest_NQR_line_MHz": 2.21}, "O7": {"Vzz_1e21_V_per_m2": -11.5, "asymmetry": 0.61, "Vzz_axis": "at 87° to its shortest bond (to C)", "isotope": "17O", "quadrupole_coupling_size_MHz": 7.09, "highest_NQR_line_MHz": 2.0}, "O8": {"Vzz_1e21_V_per_m2": -11.6, "asymmetry": 0.51, "Vzz_axis": "at 86° to its shortest bond (to C)", "isotope": "17O", "quadrupole_coupling_size_MHz": 7.19, "highest_NQR_line_MHz": 2.06}, "O9": {"Vzz_1e21_V_per_m2": -13.3, "asymmetry": 0.57, "Vzz_axis": "at 90° to its shortest bond (to C)", "isotope": "17O", "quadrupole_coupling_size_MHz": 8.23, "highest_NQR_line_MHz": 2.34}}}, "structure": {"cell": {"a": 6.302, "b": 9.28, "c": 9.369, "alpha": 88.14, "beta": 73.75, "gamma": 76.63}, "sites": [["Sm", "2i", 0.1504, 0.0593, 0.2806], ["H", "2i", 0.0217, 0.4228, 0.2598], ["H", "2i", 0.1776, 0.0734, 0.8136], ["H", "2i", 0.3185, 0.0088, 0.6559], ["H", "2i", 0.2079, 0.5637, 0.3651], ["H", "2i", 0.3084, 0.3413, 0.9], ["C", "2i", 0.1599, 0.6257, 0.8532], ["C", "2i", 0.3101, 0.2733, 0.4137], ["C", "2i", 0.332, 0.5638, 0.9322], ["C", "2i", 0.3358, 0.5359, 0.4247], ["C", "2i", 0.3454, 0.7981, 0.413], ["C", "2i", 0.3917, 0.4104, 0.9457], ["C", "2i", 0.3918, 0.8235, 0.9803], ["C", "2i", 0.4075, 0.3892, 0.4604], ["C", "2i", 0.4271, 0.6463, 0.4632], ["C", "2i", 0.4405, 0.656, 0.9877], ["O", "2i", 0.0816, 0.5259, 0.8003], ["O", "2i", 0.0988, 0.7598, 0.8369], ["O", "2i", 0.1452, 0.3133, 0.357], ["O", "2i", 0.153, 0.8756, 0.486], ["O", "2i", 0.1648, 0.0448, 0.7189], ["O", "2i", 0.2172, 0.8983, 0.0704], ["O", "2i", 0.3904, 0.1384, 0.4285], ["O", "2i", 0.4546, 0.8407, 0.293], ["O", "2i", 0.4612, 0.1243, 0.1116]], "relaxed_in": "r²SCAN+rVV10", "starting_structure": "a measured one from the Crystallography Open Database"}, "ground_state": {"method": "r²SCAN+rVV10", "program": "our DFT code", "energy_above_hull_meV_per_atom": 132, "magnetic_order_without_4f_moments": "none"}, "notes_on_the_results": {"notes": ["In 10²¹ V/m², Vzz comes out as +7.88 (asymmetry 0.72) at Sm. That isn't given as a value, since the 4f electrons are frozen as a round shell, which leaves out their own gradient.", "By Löwdin's projections, O2's p orbital along the axis of Vzz holds 1.81 electrons, and the two across it 1.49 each on average; O5's p orbital along the axis of Vzz holds 1.93 electrons, and the two across it 1.55 each on average; O9's p orbital along the axis of Vzz holds 1.82 electrons, and the two across it 1.51 each on average. These counts move charge from anions to cations, so they compare only between sites with like neighbours, and to about 0.03 electron. In our tests such counts followed large changes of a gradient, but not always those of about 10%.", "Where the asymmetry is near 1, Vzz's sign and axis say little."]}, "run_times": {"this_property": ["Our DFT code, r²SCAN+rVV10 single point with electric field gradients (50 atoms, 90 k-points): 36 s on 16 vCPUs (AMD EPYC).", "Our DFT code, r²SCAN+rVV10 single point (50 atoms, 90 k-points): 56 s on 16 vCPUs (AMD EPYC).", "Together these used 25 vCPU-minutes."]}}